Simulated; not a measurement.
{"formula": "Y3In3TiSe8", "space_group": "R-3m", "property": "band gap", "method": {"name": "HSE06, without phonons or spin–orbit coupling, but for the values that name the coupling", "program": "dft", "known_error": "In our tests HSE06 closed several narrow gaps, of up to 0.3 eV, and an optical one of 0.75 eV. A zero can also be false where the real crystal has a lower symmetry."}, "notes": ["The calculation keeps the crystal's symmetry, so it could miss a gap that needs orbitals or charges to order, or atoms to pair.", "The change that spin–orbit coupling makes to the gap is from HSE06 made self-consistent with it."], "caution": "The crystal's structure or ground state is in some doubt; see the notes after the results.", "structure": {"cell": {"a": 8, "c": 22.684}, "sites": [["Y", "9d", 0.5, 0, 0.5], ["In", "9e", 0.5, 0, 0], ["Ti", "3b", 0, 0, 0.5], ["Se", "6c", 0, 0, 0.2384], ["Se", "18h", 0.1536, 0.8464, 0.5679]], "relaxed_in": "r²SCAN+rVV10", "starting_structure": "a calculated one from the Alexandria database"}, "values": {"band_gap_eV": 0.0, "band_gap_with_spin_orbit_eV": 0.0}, "ground_state": {"method": "r²SCAN+rVV10", "program": "dft", "energy_above_hull_meV_per_atom": 70, "band_gap_eV": 0.0, "magnetic_order": "none"}, "notes_on_the_results": {"notes": ["The bands touch, cross or nearly do, so any gap is under 0.05 eV.", "The band edges aren't followed once the gap has closed, so how far the bands overlap or have crossed is unknown.", "With the coupling, the bands touch or nearly do, so any gap is under 0.05 eV.", "The remaining notes are on the crystal's structure and ground state.", "The ground state's bands, in r²SCAN+rVV10, touch or overlap only slightly, and that functional can close a real gap."]}, "run_times": {"this_property": ["HSE06 single point with band energies, 3 runs (15 atoms, 50 k-points): from 64 s (bands at 4 k-points) to 72 s (bands at 10 k-points) on 16 vCPUs (AMD EPYC), summing to 3.3 min.", "HSE06 single point (15 atoms, 50 k-points): 33 s on 16 vCPUs (AMD EPYC).", "r²SCAN+SOC single point with band energies (15 atoms, 50 k-points, with a search for the band edges over many further k-points): 20 s on 16 vCPUs (AMD EPYC).", "HSE06+SOC single point with band energies (15 atoms, 50 k-points, bands at 3 k-points): 11 min on 16 vCPUs (AMD EPYC).", "r²SCAN single point, 2 runs (15 atoms): 10 s (25 k-points) and 18 s (100 k-points) on 4 vCPUs (AMD EPYC).", "r²SCAN single point with band energies, 2 runs (15 atoms, 4×4×4 k-mesh): 13 s (bands at 51 k-points) and 30 s (bands at 250 k-points) on 16 vCPUs (AMD EPYC).", "r²SCAN single point with band energies (15 atoms, 4×4×4 k-mesh, bands at 18 k-points): 24 s on 4 vCPUs (AMD EPYC).", "Together these used 4.4 vCPU-hours."]}}